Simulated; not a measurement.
{"formula": "Se", "space_group": "Cc", "property": "refractive index and optical absorption", "method": {"name": "r²SCAN+rVV10 by independent particles, moved to HSE06's gap, without excitons, local fields, phonons or spin–orbit coupling", "program": "dft", "known_error": "In our tests on 54 crystals with direct gaps over 1.2 eV, it missed the refractive index measured below the gap by 3% on average, while Abbe numbers were about a quarter too high, and absorption near the edge was often only half the measured."}, "notes": ["Local fields would lower the index and the absorption most for light polarised perpendicular to its chains.", "The onsets share the error of HSE06's gap. In our tests on 150 semiconductors to which it gave 1 to 4 eV, HSE06 missed the measured gap by 0.3 eV on average, and was up to about 1 eV too narrow in ionic ones.", "Coordinates of k are in the reciprocal axes of the conventional cell."], "caution": "Some of these results are doubtful; see the notes after them.", "structure": {"cell": {"a": 11.924, "b": 7.028, "c": 8.568, "beta": 125.31}, "sites": [["Se", "4a", 0, 0.0793, 0], ["Se", "4a", 0.1255, 0.4354, 0.6866], ["Se", "4a", 0.142, 0.1721, 0.4908], ["Se", "4a", 0.329, 0.3931, 0.9789], ["Se", "4a", 0.3531, 0.0551, 0.6852]], "relaxed_in": "r²SCAN+rVV10", "starting_structure": "a calculated one from the Alexandria database"}, "values": {"refractive_index_at_long_wavelengths": 3.23, "electronic_permittivity": 10.4, "refractive_index_at_589_nm": 4.2, "refractive_index_at_589_nm_by_polarisation": {"along c": 3.57, "along b": 3.93, "perpendicular to the bc plane": 4.98}, "birefringence_at_long_wavelengths": 1.012, "birefringence_at_589_nm": 1.413, "abbe_number": null, "onset_of_direct_absorption_at_1_per_μm_eV": 1.44, "onset_above_band_gap_eV": 0.09, "onset_of_direct_absorption_at_10_per_μm_eV": 1.75, "direct_absorption_at_589_nm_per_μm": 35, "efficiency_of_an_ideal_solar_cell_0.5_μm_thick_by_direct_absorption_percent": 29.9}, "measured": ["Measured on Se (α-monoclinic, P21/c): electronic permittivity 6.1.", "Measured on Se (amorphous): electronic permittivity 6.6 (298 K).", "Measured on Se (amorphous): refractive index 2.45 (infrared, 1-5 um).", "Measured on Se (P3121): refractive index 3.608 (single crystal, at 1060 nm, along c, 298 K).", "Measured on Se (trigonal, P3121): refractive index 2.79 (single crystal, at 1060 nm, in the basal plane, 296 K).", "Measured on Se (amorphous): refractive index 2.45 (at about 1-5 um).", "Measured on Se (P3121): refractive index 3.41 (single crystal, at 10600 nm, along c, 298 K).", "Measured on Se (trigonal, P3121): refractive index 2.737 (single crystal, at 1150 nm, in the basal plane, 296 K).", "Measured on Se (amorphous): refractive index 2.45 (at 2000 nm).", "Measured on Se (phase not stated): refractive index 3.46 (along c, n_infinity, electronic long-wavelength limit).", "Measured on Se (P3121): refractive index 3 (at 589 nm, in the basal plane, uniaxial form).", "Measured on Se (trigonal, P3121): size of the birefringence 1.04."], "ground_state": {"method": "r²SCAN+rVV10", "program": "dft", "energy_above_hull_meV_per_atom": 138, "magnetic_order": "none"}, "notes_on_the_results": {"notes": ["Every transition is moved up by 0.40 eV, which makes the least direct gap 1.37 eV, as in HSE06. The band gap in HSE06 is 1.35 eV, and without phonons nothing is absorbed between the two.", "The transition across r²SCAN+rVV10's least direct gap, at a point near k = (0, 0.25, 0), is weak: its Kane energy 2|p|²/m is 0.36 eV, as a mean over polarisations. The first transition at that point whose mean Kane energy is 1 eV or more lies 0.72 eV higher.", "Some polarisation reaches 1 per μm at 1.38 eV, and at 1.67 eV all of them do, a spread of 0.29 eV. The first polarisation lies at 27° from c and the last at 46° from c, 73° apart.", "Up to 8 eV, the mean ε₂, smoothed by 0.1 eV, has a peak of 14 at 2.2 eV.", "Light of 589 nm lies above the direct gap, so the index there is the real part of a complex one, which we haven't tested and which can change fast with the wavelength. The mean index doesn't rise from 656 nm to 486, where it is 4.41 and 3.44, so it has no Abbe number.", "Sunlight (AM1.5G) offers 34.6 mA/cm² above the band gap of 1.35 eV, of which a film 500 nm thick on a mirror, with no reflection at its front, absorbs 30.8. With only the radiative loss of a perfect absorber with that gap, a film's efficiency would be 29.9%.", "Spin–orbit coupling, which is left out, narrows the band gap by 0.09 eV, and may move the onsets by as much.", "The remaining notes are on the crystal's structure and ground state.", "Another structure of this formula, a measured one (COD 9008579) in space group P3_221, lies 138 meV per atom below the crystal.", "At its size, the gap in r²SCAN+rVV10 is typically 20 to 40% too narrow, by our tests, and can be under half the real one."]}, "run_times": {"this_property": ["HSE06 single point with band energies (10 atoms, 60 k-points, bands at 9 k-points): 77 s on 16 vCPUs (Intel Xeon).", "r²SCAN+rVV10 single point with independent-particle optics (10 atoms, 100 k-points, 132 bands, k·p interpolation between the k-points): 2.4 min on 4 vCPUs (Intel Xeon).", "r²SCAN+rVV10 single point with independent-particle optics (10 atoms, 100 k-points, 1 k-point for the optics, 17 empty bands): 2.3 min on 4 vCPUs (Intel Xeon).", "Together these used 39 vCPU-minutes."]}}